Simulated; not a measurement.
{"property": "adsorption energy", "adsorbate": "BEt3", "adsorbate_name": "triethylborane", "adsorbate_formula": "C6H15B", "surface": "bare Cu(111)", "series": ["Adsorption of compounds of B on bare Cu(111), changing the ligands", "Adsorption of the compounds MEt3 on bare Cu(111), changing the central atom M", "Adsorption of BEt3 on the metals, nitrides and oxides that meet in selective deposition, changing the surface"], "definition": "The energy of the slab with one adsorbate, less those of the relaxed clean slab and the free adsorbate, so that a negative one means binding. It has no zero-point, thermal or spin–orbit term.", "method": "Plane-wave PAW DFT, with a dipole correction and Gaussian smearing of 0.2 eV, extrapolated to none. r²SCAN+rVV10 relaxed the slabs at a cutoff of 570 eV with a shifted 2×2 mesh, and their energies are single points with a shifted 4×4 mesh. rev-vdW-DF2 and vdW-DF2 each relaxed the lowest structure and its references again, with no search of its own (so a looser form may be lower in it) and with the slab scaled to its own lattice, at 510 eV (570 for vdW-DF2). The free adsorbate is in a box, at Γ with 0.01 eV of smearing, relaxed from a conformer that the learned potential OrbMol chose. The DFT code's cutoffs are the middle of a smooth edge, and its single points have its search for lower electronic states. The slab's runs have no spin.", "slab": "The slab was cut from the bulk crystal, with 4 atomic layers. The lowest 2 are held at the bulk's places. Its cell has 64 Cu, and one adsorbate on one side, which is 1.14 per nm².", "search": "The learned potential PET-MAD with D3 and another learned potential proposed poses from 240 starts and 48 further moves. DFT took a few steps in 10 trials, and went on to relax 3. The search was for the whole molecule, and didn't look for its reactions, whose products may lie much lower. Starts were put in contact, so a barrier may lie between the gas and a structure here.", "known_errors": "Against 16 measured energies of NH₃ and small organic molecules on Cu, Ag, Au and Pt, r²SCAN+rVV10 failed our check. It missed them by 0.22 eV on average (31% of their mean), always binding too strongly, and changes between like cases by 0.22 eV (42%). The other methods' errors in the energies were 11% in rev-vdW-DF2, 34% in vdW-DF2 and 55% in RPBE (4 cases). None of those adsorbates had B. Against the RPA on its own structures, on Cu, Ru, Mo and TiN, r²SCAN+rVV10 bound molecules more strongly by 0.42 eV on average (44%, in 38 cases), and atoms and radicals by 0.45 eV (12%, in 17). rev-vdW-DF2 did so by 21% and 13%. In 70 random cases, two searches that were at least as thorough as this one differed by over 0.05 eV in five (by up to 1.2 eV, or about 50%), and in a sixth only one of them found a minimum with the molecule whole. So a lower structure is missed in a few per cent or more. In 25 cases, 1.3 to 2 times the area moved the energy by 0.02 eV on average (1%), and 0.19 at most. On ten metallic faces two more held layers moved CO's and O's energies by 0.06 eV on average (2%), and by 0.13 at most.", "notes": ["Relaxed again without the slab, the molecule ended 0.04 eV below its first form in r²SCAN+rVV10, and the energies count from that lower one, which needn't be the lower in the other functionals."], "adsorption_energy_eV": {"r²SCAN+rVV10": -0.86, "rev-vdW-DF2": -0.67, "vdW-DF2": -0.59}, "agreement": "The 3 functionals agree on the sign. They span 0.27 eV, or 31% of r²SCAN+rVV10's value.", "log10_of_the_desorption_rate_per_s": {"about": "Only an estimate, which takes the binding energy for the barrier. Its prefactor of 1e16 per second is assumed, and could be off by two or three powers of ten. Each 0.1 eV of error in the energy is about another, and r²SCAN+rVV10 mostly binds too strongly, so the true rate is probably higher, and may lie outside the range. A reaction may come first.", "150 °C": {"r²SCAN+rVV10": 6, "range_over_the_functionals": [6, 9]}, "300 °C": {"r²SCAN+rVV10": 8, "range_over_the_functionals": [8, 11]}}, "in_r²SCAN+rVV10": {"geometry": {"about": "A bond here is a distance within 0.4 Å of the sum of two covalent radii, or 0.3 Å with H.", "binding": "No atom of it is within bonding distance of the surface, and it has no ordinary hydrogen bond.", "pair_that_comes_nearest_to_a_bond_ang": {"adsorbate H to surface Cu": 2.43}, "height_of_its_lowest_C_over_the_outermost_Cu_ang": 3.27, "its_most_changed_bonds_free_and_adsorbed_ang": {"C–H": [[1.101, 1.111], [1.101, 1.11], [1.101, 1.11], [1.092, 1.1]]}, "largest_move_in_the_slab_but_for_H_ang": {"Cu": 0.01}, "shortest_distance_to_its_periodic_images_ang": 4.14}, "parts_of_the_energy_eV": {"straining_the_slab": 0.0, "straining_the_adsorbate": 0.01, "between_its_periodic_images_without_the_slab": -0.02, "joining_the_two_in_those_shapes": -0.85}, "rVV10's_term_within_the_whole_eV": -0.59, "bader_charges_e": {"net_on_the_adsorbate's_atoms": -0.09}, "dipole_of_the_free_adsorbate_debye": 0.01, "work_function_clean_and_covered_eV": [4.93, 4.26], "d_band_centre_of_the_clean_site_from_the_fermi_level_eV": {"Cu": -2.6}, "other_relaxed_structures": [{"binding": "No atom of it is within bonding distance of the surface, and it has no ordinary hydrogen bond.", "energy_from_the_same_zero_eV": -0.83}], "structure": {"about": "In Å, from the slab's nearest atom, with z along the outward normal.", "cell_ang": [[10.07, 0.0, 0.0], [-5.035, 8.721, 0.0], [0.0, 0.0, 27.0]], "adsorbate": ["B -0.01 1.45 3.28", "C -2.55 0.63 3.29", "C -1.55 1.78 3.27", "H -3.58 0.97 3.19", "H -2.37 -0.07 2.46", "H -2.48 0.04 4.20", "H -1.73 2.41 2.38", "H -1.76 2.48 4.09", "C 0.55 4.06 3.29", "C 1.04 2.62 3.27", "H 1.36 4.78 3.20", "H 0.00 4.29 4.21", "H -0.15 4.25 2.46", "H 1.75 2.45 4.10", "H 1.68 2.46 2.38", "C 1.97 -0.34 3.30", "C 0.47 -0.05 3.27", "H 2.43 0.02 4.22", "H 2.19 -1.41 3.20", "H 2.49 0.17 2.47", "H -0.04 -0.58 4.08", "H 0.02 -0.52 2.37"], "nearest_atoms_of_the_slab": ["Cu 0.00 0.00 0.00", "Cu 1.26 2.19 0.00", "Cu -1.26 2.19 0.00", "Cu -2.52 0.00 0.01", "Cu 0.00 4.37 0.01", "Cu 2.52 0.00 0.00", "Cu -3.78 2.19 0.00", "Cu 1.26 -2.18 0.00", "Cu -1.26 -2.18 0.00", "Cu 2.52 4.37 0.00", "Cu -2.52 4.37 0.00", "Cu 3.78 2.19 0.00", "Cu -3.78 -2.18 0.00", "Cu -1.26 6.54 0.00", "Cu 5.03 0.00 0.00"]}}, "as_the_other_functionals_relaxed_it": {"rev-vdW-DF2": {"lattice_longer_by_percent": 1.3, "distance_from_its_H_to_Cu_ang": 2.55}, "vdW-DF2": {"lattice_longer_by_percent": 5.4, "distance_from_its_H_to_Cu_ang": 2.89}}, "orbital_levels_from_the_vacuum_eV": {"about": "An empty level within 1.2 eV of the vacuum is left out.", "r²SCAN+rVV10": {"free_adsorbate": {"highest_filled": -6.8}}}, "runs_below": "They are those on the slab with its adsorbate, and any that ran out of memory. The references' had like inputs, and are left out with their warnings. The first steps were stopped after six on purpose, which the DFT code can call a failure.", "run_times": ["relaxations with a learned potential, and not DFT (86 atoms): 28 s on one shared H100.", "search for poses with the learned potential PET-MAD-S 1.6.0 and D3 (86 atoms): 932 s on 16 vCPUs (Intel Xeon).", "r²SCAN+rVV10 first steps from several poses in the DFT code, 3 runs (86 atoms): 534 to 1,096 s each on 8 vCPUs (AMD EPYC).", "r²SCAN+rVV10 relaxation, 3 runs (86 atoms): 119 to 129 s each on 8 vCPUs (AMD EPYC).", "r²SCAN+rVV10 single point, 2 runs (86 atoms): 315 to 426 s each on 16 vCPUs (AMD EPYC).", "rev-vdW-DF2 relaxation (86 atoms): 422 s on 8 vCPUs (AMD EPYC).", "rev-vdW-DF2 single point (86 atoms): 97 s on 16 vCPUs (AMD EPYC).", "vdW-DF2 relaxation (86 atoms): 587 s on 8 vCPUs (AMD EPYC).", "vdW-DF2 single point (86 atoms): 108 s on 16 vCPUs (AMD EPYC)."]}